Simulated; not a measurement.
{"formula": "C4H7NO5", "space_group": "P2_12_12_1", "property": "electric field gradients and quadrupole couplings", "method": {"name": "r²SCAN+rVV10", "program": "dft", "known_error": "In our tests on 74 crystals, 83 quadrupole couplings of various elements lay typically 10% from the measured ones, and within 25% four times in five, though small ones can be far off."}, "notes": ["The gradients are for atoms at rest. Vzz is the tensor's principal value of largest size. A coupling is the size of eQVzz/h, for the isotope's tabulated quadrupole moment Q (Stone, IAEA, INDC(NDS)-0833, 2021). A site's number counts its element's sites in the structure's order.", "Our tests had no ²H, and no ¹⁴N in a molecule. Where water or a CH₃, NH₃ or NH₄ group turns, a measured coupling is an average, and can be far smaller.", "The remaining notes are on the crystal's structure and ground state.", "In a crystal of molecules, the gap in r²SCAN+rVV10 was typically 35 to 45% narrower than by G₀W₀ in our tests."], "caution": "Some of these results are doubtful; see the notes after them.", "structure": {"cell": {"a": 5.884, "b": 7.881, "c": 11.703}, "sites": [["C", "4a", 0.004, 0.0696, 0.0663], ["C", "4a", 0.0115, 0.9185, 0.1481], ["C", "4a", 0.2189, 0.5667, 0.4992], ["C", "4a", 0.2211, 0.9299, 0.2237], ["H", "4a", 0.0434, 0.943, 0.5295], ["H", "4a", 0.0098, 0.1866, 0.1167], ["H", "4a", 0.0024, 0.2041, 0.7737], ["H", "4a", 0.0764, 0.1839, 0.3697], ["H", "4a", 0.1338, 0.4301, 0.2938], ["H", "4a", 0.1577, 0.0092, 0.9195], ["H", "4a", 0.1723, 0.3005, 0.6696], ["O", "4a", -0.0032, 0.2682, 0.4162], ["O", "4a", 0.1066, 0.441, 0.9301], ["O", "4a", 0.1908, 0.0709, 0.9909], ["O", "4a", 0.2283, 0.5702, 0.6034], ["O", "4a", 0.2471, 0.9414, 0.7845], ["N", "4a", 0.1419, 0.2022, 0.7231]], "relaxed_in": "r²SCAN+rVV10", "starting_structure": "a measured one from the Crystallography Open Database"}, "values": {"sites": {"C1": {"Vzz_1e21_V_per_m2": 3.47, "asymmetry": 0.41}, "C2": {"Vzz_1e21_V_per_m2": 2.86, "asymmetry": 0.51}, "C3": {"Vzz_1e21_V_per_m2": 3.89, "asymmetry": 0.75}, "C4": {"Vzz_1e21_V_per_m2": 4.01, "asymmetry": 0.44}, "H1": {"Vzz_1e21_V_per_m2": 2.66, "asymmetry": 0.13, "isotope": "2H", "quadrupole_coupling_size_MHz": 0.184, "highest_NQR_line_MHz": 0.144}, "H2": {"Vzz_1e21_V_per_m2": 2.59, "asymmetry": 0.06, "isotope": "2H", "quadrupole_coupling_size_MHz": 0.179, "highest_NQR_line_MHz": 0.137}, "H3": {"Vzz_1e21_V_per_m2": 3.5, "asymmetry": 0.12, "isotope": "2H", "quadrupole_coupling_size_MHz": 0.242, "highest_NQR_line_MHz": 0.189}, "H4": {"Vzz_1e21_V_per_m2": 3.43, "asymmetry": 0.17, "isotope": "2H", "quadrupole_coupling_size_MHz": 0.237, "highest_NQR_line_MHz": 0.187}, "H5": {"Vzz_1e21_V_per_m2": 2.55, "asymmetry": 0.06, "isotope": "2H", "quadrupole_coupling_size_MHz": 0.176, "highest_NQR_line_MHz": 0.135}, "H6": {"Vzz_1e21_V_per_m2": 3.18, "asymmetry": 0.16, "isotope": "2H", "quadrupole_coupling_size_MHz": 0.22, "highest_NQR_line_MHz": 0.174}, "H7": {"Vzz_1e21_V_per_m2": 3.5, "asymmetry": 0.13, "isotope": "2H", "quadrupole_coupling_size_MHz": 0.242, "highest_NQR_line_MHz": 0.19}, "O1": {"Vzz_1e21_V_per_m2": 16.4, "asymmetry": 1.0, "isotope": "17O", "quadrupole_coupling_size_MHz": 10.1, "highest_NQR_line_MHz": 2.68}, "O2": {"Vzz_1e21_V_per_m2": 13.1, "asymmetry": 0.2, "isotope": "17O", "quadrupole_coupling_size_MHz": 8.12, "highest_NQR_line_MHz": 2.42}, "O3": {"Vzz_1e21_V_per_m2": -16.4, "asymmetry": 0.93, "isotope": "17O", "quadrupole_coupling_size_MHz": 10.1, "highest_NQR_line_MHz": 2.71}, "O4": {"Vzz_1e21_V_per_m2": -14.2, "asymmetry": 0.13, "isotope": "17O", "quadrupole_coupling_size_MHz": 8.78, "highest_NQR_line_MHz": 2.63}, "O5": {"Vzz_1e21_V_per_m2": -12.6, "asymmetry": 0.73, "isotope": "17O", "quadrupole_coupling_size_MHz": 7.83, "highest_NQR_line_MHz": 2.16}, "N": {"Vzz_1e21_V_per_m2": -5.63, "asymmetry": 0.24, "Vzz_axis": "at 90° to the line to its nearest atom, an H", "isotope": "14N", "quadrupole_coupling_size_MHz": 2.78, "highest_NQR_line_MHz": 2.25}}}, "ground_state": {"method": "r²SCAN+rVV10", "program": "dft", "energy_above_hull_meV_per_atom": 144, "magnetic_order": "none"}, "notes_on_the_results": {"notes": ["By Löwdin's projections, N's p orbital along the axis of Vzz holds 1.58 electrons, and the two across it 1.30 each on average. These counts move charge from anions to cations, so they compare only between sites with like neighbours, and to about 0.03 electron. In our tests such counts followed large changes of a gradient, but not always those of about 10%.", "Where the asymmetry is near 1, Vzz's sign and axis say little.", "The remaining notes are on the crystal's structure and ground state.", "Its volume ends 5% smaller than in the measured structure from which it began. The calculation leaves out thermal and zero-point expansion."]}, "run_times": {"this_property": ["r²SCAN+rVV10 single point with electric field gradients (68 atoms, 80 k-points): 22 s on 16 vCPUs (AMD EPYC).", "r²SCAN+rVV10 single point (68 atoms, 80 k-points): 63 s on 16 vCPUs (Intel Xeon).", "Together these used 23 vCPU-minutes."]}}